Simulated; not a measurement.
{"formula": "Co2MnGe", "space_group": "Fm-3m", "property": "relaxed structure and ground state", "method": {"name": "r²SCAN", "program": "dft", "in_general": "The crystal is relaxed with density functional theory in a plane-wave PAW code, using r²SCAN, a meta-GGA functional, with spin. DFT starts from a learned potential's guess (PET-MAD or PET-OMat) where that lies near the starting structure, and from the starting structure too where the guess goes far. A few collinear magnetic orders are tried wherever a moment survives, and the relaxation keeps the starting symmetry unless such an order lowers it. All this is at 0 K, for perfectly ordered crystals, without zero-point energy, spin–orbit coupling, a Hubbard U or long-range dispersion forces.", "caveats": ["In our tests r²SCAN made most magnetic metals' net moments too large, a few by over half. A weak moment can be several times too large, and even a large one may not be real.", "r²SCAN puts the magnetic metals Cr, Fe and Co too low in energy beside many of their compounds, so one that has been made can seem unstable, most of all where that element is among its competing phases. In our tests, the formation energies of CoSb, Co₂P, Zr₂Co, HfCo₂, FeGe, FeSi and Cr₃Si lay about 0.1 to 0.2 eV per atom above measured ones, but those of Pt's alloys with Cr or Fe (CrPt₃, FePt, FePt₃ and Fe₃Pt) lay about as far below."]}, "notes": ["r²SCAN puts the magnetic metals Cr, Fe and Co too low in energy beside many of their compounds, so one that has been made can seem unstable, most of all where that element is among its competing phases. In our tests, the formation energies of CoSb, Co₂P, Zr₂Co, HfCo₂, FeGe, FeSi and Cr₃Si lay about 0.1 to 0.2 eV per atom above measured ones, but those of Pt's alloys with Cr or Fe (CrPt₃, FePt, FePt₃ and Fe₃Pt) lay about as far below.", "In our tests r²SCAN made most magnetic metals' net moments too large, a few by over half. A weak moment can be several times too large, and even a large one may not be real."], "values": {"volume_Å3_per_atom": 11.49, "density_g_per_cm3": 8.87, "formation_energy_eV_per_atom": -0.272, "cohesive_energy_eV_per_atom": 4.41, "band_gap_eV": 0.0, "magnetic_order": "ferromagnetic", "net_spin_moment_μB_per_formula_unit": 5.02, "largest_atomic_spin_moment_μB": 3.17}, "structure": {"cell": {"a": 5.685}, "sites": [["Co", "8c", 0.25, 0.25, 0.25], ["Mn", "4a", 0, 0, 0], ["Ge", "4b", 0.5, 0.5, 0.5]], "relaxed_in": "r²SCAN", "starting_structure": "a calculated one from the Materials Project", "before_relaxation": {"space_group": "Fm-3m", "cell": {"a": 5.686}, "sites": [["Co", "8c", 0.25, 0.25, 0.25], ["Mn", "4a", 0, 0, 0], ["Ge", "4b", 0.5, 0.5, 0.5]]}}, "notes_on_the_results": {"notes": ["Relaxed Co₂MnGe: space group Fm-3m, 4 atoms in the primitive cell, 11.49 Å³ per atom, 8.87 g/cm³", "Neighbours: Co has 4 Ge at 2.46 Å, 4 Mn at 2.46 Å and 6 Co at 2.84 Å. Mn has 8 Co at 2.46 Å and 6 Ge at 2.84 Å. Ge has 8 Co at 2.46 Å and 6 Mn at 2.84 Å.", "Formation energy: −0.272 eV per atom, from ferromagnetic fcc Co (space group Fm-3m, lower in r²SCAN than its usual form), antiferromagnetic δ-Mn (space group Im-3m, lower in r²SCAN than its usual form) and Ge (space group Fd-3m).", "Magnetism: ferromagnetic, with a net moment of 5.02 μB per formula unit (μ₀M = 1.274 T). The moments within atomic spheres, whose radii are about 0.4 of each atom's shortest bond and so grow with it, are Co 1.04, Mn 3.17, Ge −0.05 μB.", "This is the lowest state found from eight collinear starts. On the structure relaxed from parallel spins, rougher runs with fewer k-points give the states these energies in meV per Co or Mn atom, by the share of pairs that are opposed: parallel, 0; 1/4 of Co–Mn at 2.46 Å and 1/3 of Co–Co at 2.84 Å, +128; 1/4 of Co–Mn at 2.46 Å and half of Co–Co at 2.84 Å (1.3 μB on Co), +161. With each relaxed and with the full k-points, the best other state of short period lies 150 meV per Co or Mn atom higher. An order that turns over less often, as with two layers up and two down, or unevenly, as with one spin in four, lies closer to parallel spins, at +128 meV per Co or Mn atom in the rougher runs, but isn't counted as the best other state. The list leaves out further states, from +190 up.", "Band gap (r²SCAN): none, so it is a metal. The density of states at the Fermi level, averaged over about 0.1 eV, is 0.31 per eV per atom. Its spin polarisation is 80%, in favour of the majority spin. It isn't a half-metal: the minority spin has a gap of 1.31 eV, but the Fermi level lies 0.12 eV below it."]}, "run_times": {"this_calculation": ["r²SCAN single point, 9 runs (spin-polarised): from 5 s (4 atoms, 6×6×6 k-mesh) to 42 s (8 atoms, 432 k-points, light settings) on 4 vCPUs (Intel Xeon), summing to 3.4 min.", "r²SCAN relaxation, 4 runs (spin-polarised): from 7 s (4 atoms, 9×9×9 k-mesh, 5 steps) to 23 s (8 atoms, 500 k-points, 5 steps) on 4 vCPUs, summing to 64 s.", "r²SCAN relaxation (4 atoms, 17×17×17 k-mesh, spin-polarised, 4 steps): 8 s on 16 vCPUs (AMD EPYC).", "r²SCAN single point, 3 runs (spin-polarised, light settings): from 29 s (4 atoms, 9×9×9 k-mesh) to 5.5 min (8 atoms, 432 k-points) on 4 vCPUs (Intel Xeon), summing to 7.0 min.", "r²SCAN single point with band energies (4 atoms, 17×17×17 k-mesh, bands at 145 k-points, spin-polarised): 3 s on one H100 GPU.", "r²SCAN single point with band energies (4 atoms, 17×17×17 k-mesh, bands at 5 k-points, spin-polarised): 8 s on 4 vCPUs (AMD EPYC 9R45).", "Together these used 49 vCPU-minutes and 3 s of an H100."]}}